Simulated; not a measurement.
{"formula": "Rb2NaOBr", "space_group": "P4/mmm", "property": "relaxed structure and formation energy", "method": {"name": "r²SCAN+rVV10", "program": "dft"}, "notes": ["A learned potential took the relaxation's first steps, and DFT finished it. No distortion of lower symmetry was looked for, except any that an order of spins or orbitals brings, so the crystal may be unstable against one.", "The hull is built from a list of measured and predicted phases of these elements, in the same method. Most of those were relaxed by a learned potential and then loosely by DFT, which in a few left the potential's cell as it was.", "The formation energy is relative to bcc Rb, bcc Na, O₂ molecules and solid Br₂.", "Our list of phases has no other structure of this formula, so none was compared.", "The gap in r²SCAN+rVV10 is typically 20 to 30% too narrow, by our tests."], "structure": {"cell": {"a": 5.598, "c": 4.406}, "sites": [["Rb", "2e", 0, 0.5, 0.5], ["Na", "1a", 0, 0, 0], ["O", "1b", 0, 0, 0.5], ["Br", "1c", 0.5, 0.5, 0]], "relaxed_in": "r²SCAN+rVV10", "before_relaxation": {"source": "a calculated one from the Alexandria database", "space_group": "P4/mmm", "cell": {"a": 5.739, "c": 4.49}, "sites": [["Rb", "2e", 0, 0.5, 0.5], ["Na", "1a", 0, 0, 0], ["O", "1b", 0, 0, 0.5], ["Br", "1c", 0.5, 0.5, 0]]}}, "values": {"formation_energy_eV_per_atom": -1.501, "energy_above_hull_meV_per_atom": 61, "cohesive_energy_eV_per_atom": 2.93, "band_gap_eV": 1.34, "gap_is_direct": false, "least_direct_gap_eV": 1.35, "density_g_per_cm3": 3.49, "volume_Å3_per_atom": 27.61, "magnetic_order": "none", "dimensions_of_bonding": 3, "is_polar": false, "nearest_neighbours_Å": {"Na–O": 2.2, "Rb–O": 2.8, "Rb–Br": 3.56}, "neighbours": {"Rb": "2 O at 2.80 Å (180° apart), 4 Na at 3.56 Å and 4 Br at 3.56 Å [RbO₂Br₄ octahedron, angles 76 to 104°]", "Na": "2 O at 2.20 Å (180° apart)", "O": "2 Na at 2.20 Å (180° apart) and 4 Rb at 2.80 Å", "Br": "8 Rb at 3.56 Å"}, "shortest_distances_of_other_pairs_Å": {"Rb–Rb": 3.96}, "lowest_mixture_of_other_formulas": [{"formula": "Rb6OBr4", "space_group": "R-3c", "share_of_atoms": 0.55, "formation_energy_eV_per_atom": -1.77, "structure_is_from": "the Materials Project"}, {"formula": "RbNaO", "space_group": "P4/nmm", "share_of_atoms": 0.3, "formation_energy_eV_per_atom": -1.269, "structure_is_from": "the Materials Project"}, {"formula": "Na2O", "space_group": "Fm-3m", "share_of_atoms": 0.15, "formation_energy_eV_per_atom": -1.383, "structure_is_from": "the Materials Project"}], "energy_above_that_mixture_meV_per_atom": 61}, "notes_on_the_results": {"notes": ["No moments survive from a start with parallel spins.", "The band gap is indirect, from Z to Γ. The least direct gap lies at Γ."], "on_the_method": {"known_error": "On compounds with a large volume per atom in our tests, it missed measured formation enthalpies by 0.06 eV per atom and volumes by 1.7% on average. Its competing phases and elements may have used any of our builds. Put on one zero, their energies agreed within 0.13 meV per atom in nine of ten, but about one magnetic run in fifty ended in another state."}}, "run_times": {"relaxation_and_ground_state": ["The learned potential PET-MAD, first guess at the structure, which DFT may not use (5 atoms): 12 s on 4 vCPUs (AMD EPYC).", "r²SCAN+rVV10 single point, 2 runs (5 atoms): 11 s (72 k-points, spin-polarised) and 12 s (300 k-points) on 4 vCPUs (Intel Xeon).", "r²SCAN+rVV10 relaxation (5 atoms, 72 k-points, 5 steps): 13 s on 4 vCPUs (Intel Xeon).", "r²SCAN+rVV10 single point with band energies, 2 runs (5 atoms, 72 k-points): 9 s (bands at 16 k-points) and 15 s (bands at 61 k-points) on 4 vCPUs (Intel Xeon).", "Together these used 4.8 vCPU-minutes."]}}